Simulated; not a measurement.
{"formula": "PtZn", "space_group": "P4/mmm", "property": "Bader charges", "method": {"name": "r²SCAN, with Bader's analysis of the density", "program": "our DFT code", "known_error": "In our tests on over 100 crystals, our DFT code's and VASP's mean charges of an element differed by 0.01 e in the median, and by about 0.3 e at most, in perchlorates, where our DFT code's match a calculation with all the electrons."}, "notes": ["A Bader charge is not an oxidation state: in a salt it's usually smaller, and in an alloy it also counts how the atoms share the space.", "Our own script averages the atoms' charges, and gives any maximum of the density on a bond between two like atoms of a non-metal or metalloid to those atoms.", "Electrons between the atoms, as in an electride, count as an atom's unless the density has a maximum there.", "The values leave out spin–orbit coupling.", "The remaining notes are on the crystal's structure and ground state.", "A real form can lie above another if it is made at high pressure or temperature. DFT can also misrank two forms, as r²SCAN puts rutile above anatase, and hcp Co above bcc."], "values": {"mean_charges_e": {"Pt": -0.68, "Zn": 0.68}, "mean_basin_volumes_Å3": {"Pt": 18.4, "Zn": 9.9}}, "structure": {"cell": {"a": 3.128, "c": 2.893}, "sites": [["Pt", "1a", 0, 0, 0], ["Zn", "1d", 0.5, 0.5, 0.5]], "relaxed_in": "r²SCAN", "starting_structure": "a calculated one from the Open Quantum Materials Database"}, "ground_state": {"method": "r²SCAN", "program": "our DFT code", "energy_above_hull_meV_per_atom": 40, "magnetic_order": "none"}, "notes_on_the_results": {"notes": ["The remaining notes are on the crystal's structure and ground state.", "The crystal's relaxation began in space group Pmma with 4 atoms in the primitive cell, and ended within 0.03 Å of the higher symmetry of space group P4/mmm.", "The crystal lies 40 meV per atom above another structure of this formula, one from the Materials Project in space group P4/mmm too, with much the same sites."]}, "run_times": {"this_property": ["Our DFT code, r²SCAN single point with Bader charges (2 atoms, 7,200 k-points): 14 s on 4 vCPUs (Intel Xeon)."]}}